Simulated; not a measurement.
{"formula": "Rb2CoCrS4", "space_group": "Fddd", "property": "refractive index and optical absorption", "method": {"name": "r²SCAN+rVV10 by independent particles, moved to HSE06's gap, without excitons, local fields, phonons or spin–orbit coupling", "program": "dft", "known_error": "We have no test on magnets, and in our tests on 54 other crystals with direct gaps over 1.2 eV, it missed the refractive index measured below the gap by 3% on average."}, "notes": ["HSE06 can open a false gap in a magnetic chalcogenide, pnictide or intermetallic compound of V, Cr, Fe, Co or Ni that is really a metal, or make a real gap far too wide: in one of our tests three times the measured one.", "The onsets share the error of HSE06's gap. In our tests on 44 magnetic insulators of 3d metals, HSE06 missed the measured gap, mostly an edge of absorption, by 0.7 eV on average, and was usually too wide.", "Coordinates of k are in the reciprocal axes of the conventional cell.", "The remaining notes are on the crystal's structure and ground state.", "r²SCAN's large moments can open a gap in a chalcogenide or pnictide of Fe, Co or Ni that is really a metal, as FeSe is, though a real gap may also be over twice as wide.", "r²SCAN+rVV10 can choose the wrong magnetic order, or give one to a crystal that really has none."], "caution": "Some of these results are doubtful; see the notes after them.", "structure": {"origin_choice": 2, "cell": {"a": 5.364, "b": 13.087, "c": 23.301}, "sites": [["Rb", "16g", 0.125, 0.125, 0.4469], ["Co", "8a", 0.125, 0.125, 0.125], ["Cr", "8b", 0.125, 0.125, 0.625], ["S", "32h", 0.1165, 0.2818, 0.9285]], "relaxed_in": "r²SCAN+rVV10", "starting_structure": "a calculated one from the Alexandria database"}, "values": {"refractive_index_at_long_wavelengths": 2.63, "electronic_permittivity": 7.13, "refractive_index_at_589_nm": 2.73, "refractive_index_at_589_nm_by_polarisation": {"along a": 3.58, "along b": 2.24, "along c": 2.35}, "birefringence_at_long_wavelengths": 0.957, "birefringence_at_589_nm": 1.342, "abbe_number": null, "onset_of_direct_absorption_at_1_per_μm_eV": 0.96, "onset_above_band_gap_eV": 0.02, "onset_of_direct_absorption_at_10_per_μm_eV": 1.02, "direct_absorption_at_589_nm_per_μm": 2.8, "efficiency_of_an_ideal_solar_cell_0.5_μm_thick_by_direct_absorption_percent": 30.3}, "ground_state": {"method": "r²SCAN+rVV10", "program": "dft", "energy_above_hull_meV_per_atom": 19, "magnetic_order": "ferrimagnetic", "kind_of_order_is_decided_in_this_method": false}, "notes_on_the_results": {"notes": ["Every transition is moved up by 0.66 eV, which makes the least direct gap 0.95 eV, as in HSE06. That is also its band gap, to within 0.02 eV. The spectrum's run in the DFT code moved the transitions up by 1.10 eV, and our own script moved them from there to HSE06's direct gap, keeping their dipoles and finding the change in ε₁ by the Kramers–Kronig relation. The onset at 10 per μm is that of a band whose mean absorption peaks at only 12.28 per μm. Were that band a fifth weaker, the onset would be at 2.2 eV.", "The transition across r²SCAN+rVV10's least direct gap, at a point near k = (0.4, 0, 0), is forbidden or nearly so: its Kane energy 2|p|²/m is under 0.01 eV. The first transition at that point whose mean Kane energy is 1 eV or more lies 3.03 eV higher. But absorption is strong just above that gap, so the transition across the least direct gap doesn't describe the edge.", "The polarisations' onsets lie close together: their spread, from where one reaches 1 per μm to where all do, is 0.04 eV.", "Up to 8 eV, the mean ε₂, smoothed by 0.1 eV, has 6 peaks, of which the lowest in energy and the most prominent are 4.8 at 1.1 eV, 4.5 at 2.3 eV, 5.2 at 3.9 eV and 4.4 at 5.6 eV.", "Light of 589 nm lies above the direct gap, so the index there is the real part of a complex one, which we haven't tested and which can change fast with the wavelength. The mean index doesn't rise from 656 nm to 486, where it is 2.31 and 2.14, so it has no Abbe number.", "The mean indices, the absorption, its onsets and the efficiency are from n and k averaged over the three principal polarisations, whose permittivities are the eigenvalues of the complex tensor. The electronic permittivity is the mean of those eigenvalues in the static limit, and so needn't be the mean index squared. At 589 nm the three polarisations have indices of 2.24, 2.35 and 3.58, and coefficients 4πk/λ of 2.8, 0.76 and 4.9 per μm. Where the polarisations differ much, a real film or powder can be far from their mean, depending on its grains' size and orientation.", "Sunlight (AM1.5G) offers 51.3 mA/cm² above the band gap of 0.94 eV, of which a film 500 nm thick on a mirror, with no reflection at its front, absorbs 50.3. With only the radiative loss of a perfect absorber with that gap, a film's efficiency would be 30.3%. That is as uncertain as the absorption near the edge.", "The shift exceeds the gap that it corrects, so the strength of the absorption near the edge is uncertain. Where that absorption is strong, the index is uncertain too, even at long wavelengths. In a magnet one shift for all transitions is crude, and those within an ion's own shell, which colour many such crystals, are missing.", "The remaining notes are on the crystal's structure and ground state.", "The magnetic order is undecided, since the lowest states are too close to rank with confidence."]}, "run_times": {"this_property": ["HSE06 single point with band energies (16 atoms, 24 k-points, bands at 3 k-points, spin-polarised): 1.8 min on 16 vCPUs (Intel Xeon).", "PBEsol+U single point (16 atoms, 9 k-points, spin-polarised): 16 s on 4 vCPUs (Intel Xeon).", "PBEsol+U single point, 2 runs (16 atoms, 9 k-points, spin-polarised): 9 to 35 s each on 16 vCPUs (Intel Xeon).", "PBEsol+U search for the lowest filling of the orbitals (16 atoms, 9 k-points, spin-polarised, light settings): 2.4 min on 4 vCPUs (Intel Xeon).", "PBEsol+U single point (16 atoms, 9 k-points, spin-polarised): 14 s on 16 vCPUs (Intel Xeon).", "HSE06 single point with band energies (16 atoms, 24 k-points, bands at 3 k-points, spin-polarised): 2.2 min on 32 vCPUs (AMD EPYC).", "HSE06 single point with band energies (16 atoms, 24 k-points, bands at 4 k-points, spin-polarised): 8.8 min on 16 vCPUs (Intel Xeon).", "r²SCAN+rVV10 single point with independent-particle optics (16 atoms, 160 k-points, 80-point k-mesh for the optics, 169 bands, k·p interpolation between the k-points, spin-polarised): 1.9 min on 16 vCPUs (Intel Xeon).", "r²SCAN+rVV10 single point with independent-particle optics (16 atoms, 160 k-points, 1 k-point for the optics, 41 empty bands, spin-polarised): 1.9 min on 16 vCPUs (Intel Xeon).", "Together these used 5.4 vCPU-hours.", "Of these, the runs added for an absorption spectrum (methods run: r²SCAN+rVV10) used 59 vCPU-minutes.", "A calculation may also rest on runs that weren't added for it."]}}